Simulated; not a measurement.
{"material": "amorphous SiO₂/largely crystalline HfO₂ with an oxide layer of 75% Ge and 25% Gd", "family": "dipole layers between amorphous silica and largely crystalline hafnia", "design": {"dopant": "Gd", "codopant": "Ge", "share": 75}, "added_cations_1e14_per_cm2": {"Gd": 1.81, "Ge": 5.44}, "method": "Learned potentials made this structure. NEP89 quenched the two films, and PET-MAD relaxed them, and then, with every mass set to 25 u, melted the middle of the stack at 5000 K, held it at 3200 K for 4.5 ps, cooled it to 1400 K in 9 ps and then to 100 K, and relaxed it. r²SCAN in VASP at 420 eV (PAW, Γ point, dipole correction) then relaxed it for up to 12 steps, towards 0.12 eV/Å. Atoms tagged 0 stayed where the potentials put them, and those tagged 2 moved as one body. A threshold shift is the vacuum step of a blank, which is the same stack with a layer of HfO₂, less this stack's. The learned potential is poor for open 4f shells, so it melted Y in place of Gd, and only the DFT relaxation tells the two apart. There Gd is trivalent, with its 4f electrons held in the core, so their levels are left out of the gap. Our DFT code has no PAW file of Eu, Gd or Yb with 4f in the core, so VASP calculated these cells. The undoped ones are our DFT code's.", "check_against_measurements": "This method missed its check: for six elements, differences between mean shifts were 0.32 V off, where 0.25 was allowed and predicting no change gives 0.44. That supports a large change's direction, and not its size. The other quantities are unchecked. Measured with Gd alone, in other stacks: about −0.35 V from a cap of unknown dose, though +0.11 V without the gate's silicon overlayer (Caraveo-Frescas et al., Applied Physics Letters, 2012). No measured shift was compared for Ge.", "limits": "There is no silicon channel, gate metal or fixed charge, and the layer was put at the interface by hand. The potentials have no explicit long-range electrostatics. PET-MAD's energies favour large dipoles more than r²SCAN's do, so it probably exaggerates differences between layers. The slab's free faces can set its gap. The melt's height is fixed by an assumed volume for each oxide, which the added thickness mostly repeats.", "note": "This is one small glass. Its step scatters from glass to glass by 0.6 to 1.2 V, depending on the layer, so only the mean of many is a prediction. A state's shares are of its weight inside VASP's PAW spheres, and another division would give other shares.", "zero_of_the_shifts": "The blank only adds HfO₂ to HfO₂, which should shift nothing, yet its vacuum step lies 0.26 ± 0.05 V from that of the stack with no layer, for an unknown cause. So the zero of these shifts is unsure by about that much, and those from the blank were mostly more negative than the measured ones. This layer's mean shift is negative from the blank and positive from the stack with no layer, so the calculation doesn't show which way it moves a threshold.", "threshold_shift_of_all_cells_V": {"mean": -0.176, "standard_error": 0.08, "cells": 125, "mean_from_the_stack_with_no_layer": 0.092}, "r2SCAN": {"vacuum_step_hafnia_less_silica_eV": -0.093, "slab_gap_eV": 3.835, "highest_filled_state_shares": {"O": 0.94, "Si": 0.0, "Hf": 0.04, "Ge": 0.02, "Gd": 0.0}, "lowest_empty_state_shares": {"O": 0.5, "Si": 0.13, "Hf": 0.09, "Ge": 0.27, "Gd": 0.01}, "threshold_shift_V": -1.4, "largest_force_left_eV_per_angstrom": 0.117, "dopants": {"Gd": {"effective_coordination_number": 5.43, "oxygen_bond_angstrom": 2.308, "share_of_its_oxygens_on_Si": 0.0, "share_of_its_oxygens_on_Hf": 0.83}, "Ge": {"effective_coordination_number": 4.0, "oxygen_bond_angstrom": 1.772, "share_of_its_oxygens_on_Si": 0.3, "share_of_its_oxygens_on_Hf": 0.5}}, "Si_O_Si_bridges": 44, "oxygens_on_one_Si": 7, "O_O_bonds": 0}, "HSE06_on_that_structure": {"slab_gap_eV": 4.889}, "structure_from_the_learned_potentials": {"cell_angstrom": [10.5, 10.5, 29.0], "elements": "O Si Si O O Si Si O O Si O O Si O O O O O Si O O O O O O O O O Si O O Si O O O Si Si O O O Si O O O Si O O Si O O Si Si Si O Si O O O O Si O O Si Si Si O Si Si O O O O Hf Hf O Hf Hf O O O Hf Hf O O O O O O O O O O Hf O O O Hf Hf Hf O O O O O O Hf O Hf O O O O O O O O O Hf Hf Hf O O O Hf O O O Hf O O Hf Hf Hf O O Hf O O Hf O O Hf O Hf O O O O O O Ge O O O Gd Ge Ge Ge Gd O O O O O Ge O Ge", "tags": "10001011111010010011000010101010111011110000100001011100011010100010011012111211221212221212222112122111222112121122222121111112121121222211112211111111111111111111111", "positions_angstrom": [[10.368, 0.261, 9.632], [2.773, 7.508, 5.99], [5.548, 6.995, 6.794], [3.584, 1.217, 7.735], [2.454, 1.052, 10.089], [3.217, 6.475, 8.5], [0.176, 4.265, 10.092], [3.618, 5.853, 12.232], [4.588, 10.002, 9.724], [5.207, 9.419, 11.141], [8.233, 2.542, 9.098], [2.497, 7.604, 7.589], [0.866, 1.417, 10.183], [8.548, 8.969, 5.832], [0.393, 4.509, 6.569], [9.884, 1.165, 14.101], [6.854, 7.806, 7.306], [10.115, 5.268, 8.932], [3.901, 0.94, 9.296], [6.611, 8.523, 11.276], [9.142, 8.653, 8.402], [6.147, 5.694, 6.032], [2.276, 0.732, 5.602], [8.913, 0.657, 7.369], [1.453, 4.721, 10.985], [10.33, 0.14, 5.225], [0.249, 1.576, 11.689], [8.212, 4.478, 7.276], [10.041, 0.515, 12.692], [4.796, 1.503, 5.452], [0.613, 2.832, 9.439], [2.027, 4.667, 6.522], [3.021, 6.907, 10.005], [8.438, 10.342, 12.12], [5.02, 2.059, 9.717], [0.05, 9.358, 8.823], [5.27, 3.656, 9.478], [5.787, 0.274, 11.889], [7.839, 8.347, 13.765], [4.013, 8.56, 11.78], [6.69, 4.342, 6.733], [7.545, 0.778, 5.109], [4.416, 7.71, 5.838], [2.776, 3.269, 6.113], [7.227, 0.724, 11.31], [5.593, 3.934, 7.875], [2.401, 5.958, 5.554], [9.656, 5.201, 7.384], [9.346, 6.672, 6.773], [7.618, 2.232, 11.636], [8.824, 0.057, 5.837], [2.996, 4.492, 11.551], [3.114, 7.239, 11.57], [0.81, 8.416, 9.882], [1.202, 10.078, 5.93], [2.55, 5.073, 8.01], [4.798, 6.534, 8.154], [1.638, 7.375, 12.224], [3.952, 4.252, 10.229], [6.364, 1.635, 5.866], [6.598, 4.19, 10.277], [6.475, 1.238, 7.448], [7.964, 3.346, 10.49], [3.366, 1.736, 6.219], [7.773, 1.135, 8.431], [0.888, 9.844, 7.52], [7.95, 8.594, 12.207], [8.456, 7.984, 7.098], [6.737, 3.186, 5.621], [0.371, 9.646, 12.618], [7.403, 0.262, 9.756], [1.851, 8.677, 5.336], [4.657, 3.32, 19.497], [4.486, 2.186, 23.465], [6.416, 2.193, 19.293], [7.955, 3.38, 19.787], [1.186, 8.637, 19.773], [2.735, 1.037, 23.89], [4.954, 7.753, 14.237], [2.099, 8.167, 15.289], [2.733, 10.103, 22.362], [6.238, 10.102, 22.36], [0.716, 6.788, 19.318], [4.485, 3.439, 21.884], [2.655, 4.486, 20.282], [6.238, 8.729, 23.83], [9.736, 8.728, 23.842], [7.996, 8.691, 21.879], [3.063, 7.67, 19.339], [2.733, 6.29, 23.891], [6.181, 10.039, 20.304], [4.486, 0.714, 22.075], [9.733, 4.848, 22.366], [7.985, 5.967, 22.071], [6.236, 1.037, 23.889], [4.95, 7.268, 16.728], [9.766, 0.492, 18.438], [4.485, 7.436, 23.462], [2.578, 5.825, 18.683], [0.977, 8.69, 21.879], [7.988, 3.441, 21.882], [2.649, 9.973, 20.287], [10.052, 6.384, 16.474], [4.216, 10.331, 18.006], [0.984, 0.718, 22.073], [2.732, 4.85, 22.369], [4.484, 5.964, 22.076], [1.037, 3.096, 19.701], [6.319, 4.618, 20.232], [6.237, 3.478, 23.837], [2.975, 3.385, 12.743], [7.988, 0.717, 22.07], [5.959, 7.767, 19.315], [0.953, 4.416, 18.257], [0.984, 3.439, 21.886], [2.731, 8.73, 23.83], [6.235, 6.289, 23.889], [7.988, 2.184, 23.464], [6.235, 4.85, 22.366], [7.734, 8.725, 19.766], [4.486, 8.689, 21.879], [4.46, 4.962, 18.424], [9.018, 1.43, 16.838], [3.52, 6.688, 15.294], [7.441, 7.269, 16.054], [9.621, 2.014, 19.747], [9.736, 4.573, 20.24], [7.987, 7.436, 23.462], [1.773, 5.325, 14.374], [9.731, 3.476, 23.84], [0.134, 1.971, 15.778], [2.966, 1.362, 17.422], [0.982, 7.437, 23.463], [2.902, 2.171, 19.329], [9.732, 6.285, 23.891], [9.736, 10.098, 22.364], [9.735, 1.033, 23.891], [0.983, 5.965, 22.075], [4.453, 9.133, 19.638], [9.831, 9.022, 15.562], [10.146, 3.815, 15.334], [9.763, 5.672, 18.414], [2.735, 3.479, 23.841], [0.984, 2.183, 23.468], [9.81, 9.642, 20.16], [2.271, 2.662, 15.586], [6.191, 9.908, 15.869], [0.918, 1.753, 17.909], [4.26, 4.801, 14.937], [8.098, 4.481, 18.105], [2.895, 3.87, 14.492], [7.956, 10.063, 18.324], [1.574, 0.333, 15.899], [4.635, 2.394, 17.414], [6.372, 6.069, 18.072], [8.907, 7.597, 15.11], [0.162, 5.434, 15.085], [5.952, 8.244, 15.56], [6.322, 0.833, 17.426], [0.704, 9.402, 17.914], [2.438, 6.062, 16.82], [9.692, 6.449, 14.002], [9.15, 7.802, 11.472], [9.299, 4.102, 10.974], [0.338, 8.262, 11.56], [8.422, 7.073, 18.895], [1.009, 9.187, 16.096]]}, "structure_after_r2SCAN": {"cell_angstrom": [10.5, 10.5, 29.0], "elements": "O Si Si O O Si Si O O Si O O Si O O O O O Si O O O O O O O O O Si O O Si O O O Si Si O O O Si O O O Si O O Si O O Si Si Si O Si O O O O Si O O Si Si Si O Si Si O O O O Hf Hf O Hf Hf O O O Hf Hf O O O O O O O O O O Hf O O O Hf Hf Hf O O O O O O Hf O Hf O O O O O O O O O Hf Hf Hf O O O Hf O O O Hf O O Hf Hf Hf O O Hf O O Hf O O Hf O Hf O O O O O O Ge O O O Gd Ge Ge Ge Gd O O O O O Ge O Ge", "tags": "10001011111010010011000010101010111011110000100001011100011010100010011012111211221212221212222112122111222112121122222121111112121121222211112211111111111111111111111", "positions_angstrom": [[10.347, 0.258, 9.617], [2.773, 7.508, 5.99], [5.548, 6.995, 6.794], [3.584, 1.217, 7.735], [2.432, 1.043, 10.08], [3.217, 6.475, 8.5], [0.137, 4.253, 10.1], [3.582, 5.758, 12.221], [4.553, 9.98, 9.671], [5.192, 9.36, 11.062], [8.215, 2.54, 9.101], [2.497, 7.604, 7.589], [0.842, 1.398, 10.206], [8.548, 8.969, 5.832], [0.393, 4.509, 6.569], [9.667, 1.062, 14.064], [6.854, 7.806, 7.306], [10.115, 5.268, 8.932], [3.879, 0.93, 9.296], [6.592, 8.461, 11.107], [9.142, 8.653, 8.402], [6.147, 5.694, 6.032], [2.276, 0.732, 5.602], [8.913, 0.657, 7.369], [1.419, 4.722, 10.958], [10.33, 0.14, 5.225], [0.213, 1.507, 11.71], [8.212, 4.478, 7.276], [9.972, 0.426, 12.677], [4.796, 1.503, 5.452], [0.572, 2.812, 9.465], [2.027, 4.667, 6.522], [3.026, 6.864, 10.011], [8.402, 10.229, 12.063], [5.017, 2.032, 9.707], [0.05, 9.358, 8.823], [5.249, 3.634, 9.478], [5.768, 0.189, 11.85], [7.638, 8.143, 13.615], [4.014, 8.512, 11.725], [6.69, 4.342, 6.733], [7.545, 0.778, 5.109], [4.416, 7.71, 5.838], [2.776, 3.269, 6.113], [7.21, 0.654, 11.292], [5.593, 3.934, 7.875], [2.401, 5.958, 5.554], [9.656, 5.201, 7.384], [9.346, 6.672, 6.773], [7.604, 2.162, 11.625], [8.824, 0.057, 5.837], [2.944, 4.415, 11.527], [3.127, 7.175, 11.586], [0.818, 8.415, 9.877], [1.202, 10.078, 5.93], [2.55, 5.073, 8.01], [4.798, 6.534, 8.154], [1.647, 7.336, 12.223], [3.91, 4.203, 10.201], [6.364, 1.635, 5.866], [6.568, 4.159, 10.294], [6.475, 1.238, 7.448], [7.932, 3.314, 10.514], [3.366, 1.736, 6.219], [7.773, 1.135, 8.431], [0.888, 9.844, 7.52], [7.895, 8.467, 12.102], [8.456, 7.984, 7.098], [6.737, 3.186, 5.621], [0.33, 9.577, 12.612], [7.394, 0.238, 9.727], [1.851, 8.677, 5.336], [4.276, 3.05, 19.4], [4.073, 1.881, 23.324], [6.028, 1.926, 19.206], [7.568, 3.097, 19.672], [0.792, 8.34, 19.655], [2.322, 0.733, 23.748], [4.574, 7.491, 14.121], [1.759, 7.932, 15.236], [2.32, 9.799, 22.221], [5.826, 9.797, 22.219], [0.327, 6.502, 19.189], [4.073, 3.134, 21.742], [2.214, 4.234, 20.148], [5.825, 8.424, 23.689], [9.323, 8.423, 23.7], [7.584, 8.386, 21.737], [2.653, 7.399, 19.135], [2.321, 5.985, 23.749], [5.779, 9.743, 20.173], [4.073, 0.41, 21.933], [9.32, 4.543, 22.225], [7.572, 5.662, 21.929], [5.824, 0.732, 23.747], [4.561, 7.031, 16.617], [9.376, 0.22, 18.351], [4.072, 7.132, 23.321], [2.161, 5.539, 18.539], [0.565, 8.386, 21.737], [7.575, 3.136, 21.74], [2.253, 9.666, 20.154], [9.674, 6.211, 16.401], [3.859, 10.065, 17.91], [0.572, 0.413, 21.932], [2.319, 4.545, 22.227], [4.071, 5.659, 21.934], [0.638, 2.836, 19.596], [5.922, 4.336, 20.096], [5.824, 3.174, 23.695], [2.875, 3.245, 12.652], [7.575, 0.413, 21.929], [5.569, 7.489, 19.206], [0.536, 4.133, 18.135], [0.572, 3.134, 21.745], [2.318, 8.425, 23.689], [5.823, 5.984, 23.748], [7.575, 1.88, 23.322], [5.823, 4.546, 22.224], [7.334, 8.454, 19.643], [4.074, 8.384, 21.737], [4.03, 4.694, 18.335], [8.673, 1.203, 16.756], [3.158, 6.449, 15.212], [7.084, 7.021, 15.877], [9.218, 1.748, 19.636], [9.33, 4.303, 20.113], [7.574, 7.132, 23.32], [1.489, 5.077, 14.186], [9.318, 3.172, 23.699], [-0.167, 1.812, 15.791], [2.623, 1.082, 17.389], [0.569, 7.133, 23.322], [2.523, 1.911, 19.26], [9.32, 5.98, 23.749], [9.323, 9.794, 22.222], [9.322, 0.729, 23.75], [0.57, 5.66, 21.933], [4.06, 8.832, 19.522], [9.515, 8.831, 15.43], [9.877, 3.652, 15.349], [9.358, 5.402, 18.316], [2.322, 3.174, 23.7], [0.572, 1.879, 23.327], [9.414, 9.362, 20.034], [1.955, 2.442, 15.484], [5.829, 9.655, 15.71], [0.551, 1.481, 17.848], [3.975, 4.578, 14.922], [7.728, 4.189, 17.985], [2.623, 3.646, 14.42], [7.584, 9.801, 18.211], [1.263, 0.127, 15.848], [4.252, 2.143, 17.343], [5.979, 5.77, 17.958], [8.618, 7.361, 15.029], [-0.06, 5.257, 15.063], [5.585, 7.988, 15.438], [6.005, 0.617, 17.261], [0.32, 9.151, 17.819], [1.982, 5.734, 16.648], [9.477, 6.239, 13.926], [9.146, 7.721, 11.4], [9.261, 4.088, 10.978], [0.328, 8.196, 11.553], [8.027, 6.802, 18.782], [0.673, 8.986, 16.018]]}, "run_times": ["melt and quench of 2 cells with the learned potential PET-MAD, 64 runs (167 atoms): 2,115 to 6,260 s each on 4 vCPUs (AMD EPYC, Intel Xeon).", "r²SCAN relaxation in VASP, 127 runs (167 atoms): 898 to 16,058 s each on 16 vCPUs (AMD EPYC, Intel Xeon).", "HSE06 single point in VASP, 4 runs (167 atoms): 1,691 to 2,529 s each on 16 vCPUs (AMD EPYC).", "r²SCAN relaxation in VASP, with no result as it passed its time limit: 24,004 s on 16 vCPUs (AMD EPYC)."]}